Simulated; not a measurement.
{"formula": "BaSr2TeO6", "space_group": "P2_1/c", "property": "relaxed structure and formation energy", "method": {"name": "r²SCAN", "program": "dft", "known_error": "On oxides and halides in our tests, it missed measured formation enthalpies by 0.07 eV per atom and volumes by 1% on average. Its competing phases and elements may have used any of our builds. Put on one zero, their energies agreed within 0.13 meV per atom in nine of ten, but about one magnetic run in fifty ended in another state."}, "notes": ["A learned potential took the relaxation's first steps, and DFT finished it. No distortion of lower symmetry was looked for, except any that an order of spins or orbitals brings, so the crystal may be unstable against one.", "The values with spin–orbit coupling rest on a further run, with no atom moved. All the others leave it out.", "The hull is built from a list of measured and predicted phases of these elements, in the same method. Most of those were relaxed by a learned potential and then loosely by DFT, which in a few left the potential's cell as it was.", "A label such as O1 counts that element's sites, in the structure's order.", "The formation energy is relative to bcc Ba, fcc Sr (ferromagnetic in r²SCAN, unlike the real metal; the moments lower that metal by about 8 meV per Sr atom), trigonal Te and O₂ molecules.", "Our list of phases has no other structure of this formula, so none was compared.", "The gap in r²SCAN is typically 20 to 30% too narrow, by our tests."], "values": {"formation_energy_eV_per_atom": -2.482, "energy_above_hull_meV_per_atom": 78, "cohesive_energy_eV_per_atom": 4.98, "band_gap_eV": 3.9, "gap_is_direct": false, "least_direct_gap_eV": 4.17, "density_g_per_cm3": 5.6, "volume_Å3_per_atom": 15.9, "magnetic_order": "none", "formation_energy_with_spin_orbit_eV_per_atom": -2.475, "band_gap_with_spin_orbit_eV": 3.91, "least_direct_gap_with_spin_orbit_eV": 4.18, "dimensions_of_bonding": 3, "is_polar": false, "nearest_neighbours_Å": {"Te–O": 1.93, "Sr–O": 2.5, "Ba–O": 2.53}, "neighbours": {"Ba": "6 O (2 at 2.53, 2 at 2.67 and 2 at 2.70 Å) [BaO₆ octahedron, angles 79 to 101°]", "Sr": "7 O at 2.50 to 3.08 Å [1 more O at 3.44 Å]", "Te": "6 O (2 at 1.93, 2 at 1.94 and 2 at 1.96 Å) [TeO₆ octahedron]", "O1": "1 Te at 1.93 Å, 3 Sr (1 at 2.52, 1 at 2.81 and 1 at 3.08 Å) and 1 Ba at 2.53 Å", "O2": "1 Te at 1.96 Å, 2 Sr at 2.52 and 2.69 Å and 1 Ba at 2.70 Å", "O3": "1 Te at 1.94 Å, 2 Sr at 2.50 and 2.53 Å and 1 Ba at 2.67 Å"}, "shortest_distances_of_other_pairs_Å": {"Ba–Sr": 3.51}, "lowest_mixture_of_other_formulas": [{"formula": "Sr3TeO6", "space_group": "P-1", "share_of_atoms": 0.5, "formation_energy_eV_per_atom": -2.558, "structure_is_from": "the Materials Project"}, {"formula": "Ba2SrTeO6", "space_group": "R-3", "share_of_atoms": 0.5, "formation_energy_eV_per_atom": -2.562, "structure_is_from": "the Materials Project"}], "energy_above_that_mixture_meV_per_atom": 78}, "measured": ["Measured on BaSr2TeO6 (phase not stated): optical gap 5.11 eV (powder, doped with Dy3+, x = 0.04, diffuse reflectance Tauc plot).", "Measured on BaSr2TeO6 (phase not stated): optical gap 5.17 eV (powder, doped with Dy3+, x = 0.08, diffuse reflectance Tauc plot)."], "structure": {"cell": {"a": 5.91, "b": 6.292, "c": 10.334, "beta": 124.14}, "sites": [["Ba", "2a", 0, 0, 0], ["Sr", "4e", 0.2232, 0.0438, 0.7365], ["Te", "2d", 0.5, 0, 0.5], ["O", "4e", 0.1942, 0.1632, 0.4657], ["O", "4e", 0.2591, 0.7477, 0.9115], ["O", "4e", 0.4085, 0.0814, 0.2945]], "relaxed_in": "r²SCAN", "before_relaxation": {"source": "a calculated one from the Alexandria database", "space_group": "P2_1/c", "cell": {"a": 5.976, "b": 6.361, "c": 10.477, "beta": 124.13}, "sites": [["Ba", "2a", 0, 0, 0], ["Sr", "4e", 0.2225, 0.0412, 0.7345], ["Te", "2d", 0.5, 0, 0.5], ["O", "4e", 0.1935, 0.1623, 0.4667], ["O", "4e", 0.2573, 0.748, 0.9097], ["O", "4e", 0.4088, 0.0845, 0.2947]]}}, "notes_on_the_results": {"notes": ["Through its 6 O, Ba shares faces with 2 Sr, edges with 2 Sr, and corners with 4 Sr and 6 Te. Through its 7 O, Sr shares a face with 1 Ba, edges with 1 Ba, 3 Sr and 3 Te, and corners with 2 Ba, 4 Sr and 1 Te. Through its 6 O, Te shares edges with 6 Sr, and corners with 6 Ba and 2 Sr.", "No moments survive from a start with parallel spins.", "The band gap is indirect, from the zone-boundary point k = (0.5, 0, 0) to Γ. The least direct gap lies at Γ. Here k is in the reciprocal axes of the conventional cell."]}, "run_times": {"relaxation_and_ground_state": ["The learned potential PET-MAD, first guess at the structure, which DFT may not use (20 atoms): 11 s on 4 vCPUs (AMD EPYC).", "r²SCAN single point, 2 runs (20 atoms): 12 s (24 k-points) and 26 s (36 k-points, spin-polarised) on 4 vCPUs (AMD EPYC).", "r²SCAN single point (20 atoms, 120 k-points): 11 s on 16 vCPUs (AMD EPYC).", "r²SCAN relaxation (20 atoms, 36 k-points, 4 steps): 10 s on 16 vCPUs (AMD EPYC).", "r²SCAN single point with band energies (20 atoms, 36 k-points, bands at 91 k-points): 17 s on 16 vCPUs (AMD EPYC).", "r²SCAN single point with band energies (20 atoms, 36 k-points, bands at 21 k-points): 19 s on 4 vCPUs (AMD EPYC).", "r²SCAN+SOC single point with band energies (20 atoms, 24 k-points, bands at 12 k-points): 14 s on 16 vCPUs (AMD EPYC).", "Together these used 18 vCPU-minutes."]}}